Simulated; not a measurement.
{"formula": "Sr3C3Te", "space_group": "P-6m2", "property": "relaxed structure and formation energy", "method": {"name": "r²SCAN", "program": "dft", "known_error": "On alloys and other crystals with few anions or none in our tests, it missed measured formation enthalpies by 0.05 eV per atom and volumes by 1.5% on average. Its competing phases and elements may have used any of our builds. Put on one zero, their energies agreed within 0.13 meV per atom in nine of ten, but about one magnetic run in fifty ended in another state."}, "notes": ["A learned potential took the relaxation's first steps, and DFT finished it. No distortion of lower symmetry was looked for, except any that an order of spins or orbitals brings, so the crystal may be unstable against one.", "The values with spin–orbit coupling rest on a further run, with no atom moved. All the others leave it out.", "The hull is built from a list of measured and predicted phases of these elements, in the same method. Most of those were relaxed by a learned potential and then loosely by DFT, which in a few left the potential's cell as it was.", "A label such as Sr1 counts that element's sites, in the structure's order.", "Our list of phases has no other structure of this formula, so none was compared.", "The gap in r²SCAN is typically 20 to 30% too narrow, by our tests.", "With spin–orbit coupling a gap in r²SCAN is usually too narrow, so it needn't be nearer the real one than the gap without."], "values": {"formation_energy_eV_per_atom": -0.619, "energy_above_hull_meV_per_atom": 87, "cohesive_energy_eV_per_atom": 4.98, "band_gap_eV": 1.31, "gap_is_direct": false, "least_direct_gap_eV": 1.89, "density_g_per_cm3": 4.17, "volume_Å3_per_atom": 24.28, "magnetic_order": "none", "formation_energy_with_spin_orbit_eV_per_atom": -0.617, "band_gap_with_spin_orbit_eV": 1.2, "least_direct_gap_with_spin_orbit_eV": 1.78, "dimensions_of_bonding": 3, "is_polar": false, "nearest_neighbours_Å": {"C–C": 1.33, "Sr–C": 2.55, "Sr–Te": 3.3}, "neighbours": {"Sr1": "9 C (3 at 2.55 and 6 at 2.88 Å)", "Sr2": "3 C at 3.01 Å and 3 Te at 3.30 Å [SrC₃Te₃ octahedron, angles 84 to 95°]", "C1": "2 C at 1.33 Å (180° apart) and 3 Sr at 2.55 Å", "C2": "1 C at 1.33 Å and 6 Sr (3 at 2.88 and 3 at 3.01 Å)", "Te": "6 Sr at 3.30 Å"}, "shortest_distances_of_other_pairs_Å": {"Sr–Sr": 3.89}, "lowest_mixture_of_other_formulas": [{"formula": "Sr2C3", "space_group": "C2/m", "share_of_atoms": 0.714, "formation_energy_eV_per_atom": -0.172, "structure_is_from": "our own calculations"}, {"formula": "SrTe", "space_group": "Fm-3m", "share_of_atoms": 0.286, "formation_energy_eV_per_atom": -2.041, "structure_is_from": "the Materials Project"}], "energy_above_that_mixture_meV_per_atom": 87}, "structure": {"cell": {"a": 4.425, "c": 10.023}, "sites": [["Sr", "1a", 0, 0, 0], ["Sr", "2h", "1/3", "2/3", 0.2923], ["C", "1e", "2/3", "1/3", 0], ["C", "2i", "2/3", "1/3", 0.1332], ["Te", "1b", 0, 0, 0.5]], "relaxed_in": "r²SCAN", "before_relaxation": {"source": "a calculated one from the Open Quantum Materials Database", "space_group": "P-6m2", "cell": {"a": 4.427, "c": 10.03}, "sites": [["Sr", "1a", 0, 0, 0], ["Sr", "2h", "1/3", "2/3", 0.2919], ["C", "1e", "2/3", "1/3", 0], ["C", "2i", "2/3", "1/3", 0.134], ["Te", "1b", 0, 0, 0.5]]}}, "notes_on_the_results": {"notes": ["Through its 9 C, Sr1 shares faces with 6 Sr, edges with 6 Sr, and corners with 6 Sr. Through its 3 C and 3 Te, Sr2 shares a face with 1 Sr, edges with 9 Sr, and corners with 9 Sr (Sr–C/Te–Sr 134 to 176°).", "The formation energy is relative to fcc Sr (ferromagnetic in r²SCAN, unlike the real metal; the moments lower that metal by about 8 meV per Sr atom), graphite and trigonal Te.", "No moments survive from a start with parallel spins.", "The band gap is indirect, from A to M. The least direct gap lies at A."]}, "run_times": {"relaxation_and_ground_state": ["The learned potential PET-MAD, first guess at the structure, which DFT may not use (7 atoms): 11 s on 4 vCPUs (Intel Xeon).", "r²SCAN single point, 3 runs (7 atoms): from 6 s (50 k-points) to 10 s (324 k-points) on 4 vCPUs (AMD EPYC), summing to 24 s.", "r²SCAN relaxation (7 atoms, 75 k-points, 6 steps): 11 s on 4 vCPUs (AMD EPYC).", "r²SCAN single point with band energies, 2 runs (7 atoms, 75 k-points): 4 s (bands at 8 k-points) and 13 s (bands at 49 k-points) on 4 vCPUs (AMD EPYC).", "r²SCAN+SOC single point with band energies (7 atoms, 50 k-points, bands at 9 k-points): 14 s on 4 vCPUs (AMD EPYC).", "r²SCAN+SOC single point with band energies (7 atoms, 50 k-points, with a search for the band edges over many further k-points): 6 s on 16 vCPUs (AMD EPYC).", "Together these used 6.7 vCPU-minutes."]}}